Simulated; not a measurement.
{"formula": "Sr3SeF3", "space_group": "R-3", "property": "orbital make-up of the electronic states", "method": {"name": "r²SCAN, with Löwdin's projections of the states", "program": "our DFT code", "known_error": "In our tests on 61 crystals, our DFT code and VASP agreed within 0.05 eV on a centre and 1 point on a share nine times in ten, but another choice of orbitals often changes a share by 10 to 60% of itself, and typically moves a centre by 0.1 eV, or by 0.3 for an early metal's d and 0.7 for a metal's p."}, "notes": ["Our DFT code projects the states on free atoms' orbitals, made orthogonal by Löwdin's method, and our own script averages over energy, so counts and shares are approximate.", "A shell's centre is the mean energy of the middle 80% of its filled states, over all its element's atoms, and its marks are the means around their 10% and 90% points. Its count includes its share of the bonds, so a formally empty shell has one too.", "What a shell has below the lowest energy that is counted, as in the 2s bands of N, O and F, is left out, so its count can be short.", "Energies are from the valence-band top, and states are counted down to −12 eV. A shell may have gaps between its marks, so its centre is a mean and needn't be a level. Weight in a distant band can pull a mark far out, and the centre too.", "The shares of the highest filled and the lowest empty state are means over any states that are degenerate with them. Those within 0.3 eV can differ, since a flatter band nearby can outweigh that state.", "The empty d shell of Sr is projected on for the shares, and not for the counts.", "The d shell of Sr is wide enough to take in part of the neighbours' states, so its weight in the filled states can be too high.", "These states are calculated without spin–orbit coupling, which would split Se 4p."], "caution": "Some of these results are doubtful; see the notes after them.", "values": {"filled_shells": {"Se 4p": {"electrons_per_atom": 5.4, "centre_eV": -3.53, "lower_mark_eV": -3.9, "upper_mark_eV": -3.0}, "F 2p": {"electrons_per_atom": 5.8, "centre_eV": -7.24, "lower_mark_eV": -7.6, "upper_mark_eV": -6.8}}, "shares_within_0.3_eV_of_the_valence_band_top_percent": {"Sr 4d": 51, "Se 4p": 3, "F 2p": 3, "the rest": 43}, "shares_within_0.3_eV_of_the_conduction_band_bottom_percent": {"Sr 4d": 54, "F 2p": 3, "Se 4p": 3, "the rest": 40}, "shares_of_the_highest_filled_state_percent": {"Sr 4d": 56, "Se 4p": 3, "F 2p": 3, "the rest": 38}, "shares_of_the_lowest_empty_state_percent": {"Sr 4d": 45, "Se 4p": 7, "F 2p": 1, "the rest": 48}}, "structure": {"cell": {"a": 7.284, "c": 21.085}, "sites": [["Sr", "18f", 0.0004, 0.3274, 0.0881], ["Se", "6c", 0, 0, 0.3333], ["F", "18f", 0.002, 0.3322, 0.2057]], "relaxed_in": "r²SCAN", "starting_structure": "a calculated one from the Alexandria database"}, "ground_state": {"method": "r²SCAN", "program": "our DFT code", "energy_above_hull_meV_per_atom": 78, "magnetic_order": "none"}, "notes_on_the_results": {"notes": ["The rest of the states lies in shells that aren't named, such as most elements' outer s, or in no orbital, as between the atoms. At the valence-band top and conduction-band bottom it is so large that the named shells are a poor description. Most metals' empty p shells aren't projected on, so their neighbours' counts and shares take in part of that weight.", "The remaining notes are on the crystal's structure and ground state.", "At its size, the gap in r²SCAN is typically 20 to 40% too narrow, by our tests, and can be under half the real one."]}, "run_times": {"this_property": ["Our DFT code, r²SCAN single point with density of states, 2 runs (14 atoms, 5×5×5 k-mesh, 9×9×9 k-mesh for the density of states): 22 to 25 s each on 16 vCPUs (AMD EPYC).", "Of these, the runs added for the analysis of the shells (methods run: r²SCAN) used 5.9 vCPU-minutes.", "Of these, the runs added for the analysis of the band edges (methods run: r²SCAN) used 6.7 vCPU-minutes.", "A calculation may also rest on runs that weren't added for it."]}}